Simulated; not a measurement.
{"formula": "CuFe2O4", "space_group": "P4_122", "property": "electric field gradients and quadrupole couplings", "method": {"name": "r²SCAN+U (U = 3 eV on Cu and 2.5 eV on Fe)", "program": "dft", "known_error": "In our tests on 74 crystals, none a known magnet or with a U, 83 quadrupole couplings lay typically 10% from the measured ones, but small ones can be far off, and in four salts with nearly degenerate d orbitals Fe's Mössbauer splittings were mostly 1.6 to 3 times too large."}, "notes": ["The gradients are for atoms at rest. Vzz is the tensor's principal value of largest size. A coupling is the size of eQVzz/h, for the isotope's tabulated quadrupole moment Q (Stone, IAEA, INDC(NDS)-0833, 2021). A site's number counts its element's sites in the structure's order.", "The gradients are those of the magnetic state, whose order, uneven filling of the orbitals or slight distortion can give a site a gradient or an asymmetry that the structure's symmetry forbids. Where it makes a site's atoms differ, the largest is given. An NQR line leaves out the hyperfine field of that order, which would split it.", "The remaining notes are on the crystal's structure and ground state.", "In our tests on ten oxides and oxychlorides of divalent Cu, the gap in r²SCAN with a U missed measured ones by 0.4 eV on average, and was from 1.0 too narrow to 0.4 too wide.", "r²SCAN+U can choose the wrong magnetic order, or give one to a crystal that really has none.", "Where Cu is beyond divalent, the gap and the moments can be false: r²SCAN with a U gave both to LaCuO₃, whose films are paramagnetic metals (Wang et al., arXiv:2504.07369, 2025)."], "caution": "Some of these results are doubtful; see the notes after them.", "structure": {"cell": {"a": 5.813, "c": 8.764}, "sites": [["Cu", "4a", 0, 0.247, 0], ["Fe", "4b", 0.5, 0.2427, 0], ["Fe", "4c", 0.2514, 0.2514, 0.375], ["O", "8d", 0.0179, 0.2524, 0.7397], ["O", "8d", 0.2531, 0.4871, 0.9904]], "relaxed_in": "r²SCAN+U (U = 3 eV on Cu and 2.5 eV on Fe)", "starting_structure": "a calculated one from the Open Quantum Materials Database"}, "values": {"sites": {"Cu": {"Vzz_1e21_V_per_m2": -21.0, "asymmetry": 0.03, "Vzz_axis": "along c", "isotope": "63Cu", "quadrupole_coupling_size_MHz": 112, "highest_NQR_line_MHz": 55.9}, "Fe1": {"Vzz_1e21_V_per_m2": 5.84, "asymmetry": 0.15}, "Fe2": {"Vzz_1e21_V_per_m2": 1.38, "asymmetry": 0.89}, "O1": {"Vzz_1e21_V_per_m2": 4.06, "asymmetry": 0.99, "isotope": "17O", "quadrupole_coupling_size_MHz": 2.51, "highest_NQR_line_MHz": 0.666}, "O2": {"Vzz_1e21_V_per_m2": 3.26, "asymmetry": 0.53, "isotope": "17O", "quadrupole_coupling_size_MHz": 2.01, "highest_NQR_line_MHz": 0.576}}}, "ground_state": {"method": "r²SCAN+U", "program": "dft", "energy_above_hull_meV_per_atom": 32, "magnetic_order": "ferrimagnetic"}, "notes_on_the_results": {"notes": ["Among the atoms of Cu, Vzz lies along 4 different directions.", "By Löwdin's projections, Cu's d orbitals hold 9.28 electrons, and dxy + dx²−y² − (dxz + dyz)/2 − dz² is −0.65, with z along the axis of Vzz. These counts move charge from anions to cations, so they compare only between sites with like neighbours, and to about 0.03 electron. A positive imbalance makes Vzz more positive, but uneven p orbitals, which aren't counted, often outweigh it.", "Where the asymmetry is near 1, Vzz's sign and axis say little.", "The remaining notes are on the crystal's structure and ground state.", "The electrons with a U may settle in several states, and this is the lowest that a search found in this cell."]}, "run_times": {"this_property": ["r²SCAN+U single point with electric field gradients (28 atoms, 150 k-points, spin-polarised): 89 s on 16 vCPUs (Intel Xeon).", "r²SCAN+U single point (28 atoms, 150 k-points, spin-polarised): 51 s on 16 vCPUs (AMD EPYC).", "Together these used 37 vCPU-minutes."]}}